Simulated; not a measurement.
{"formula": "Ru3GaGe2", "space_group": "P4/mmm", "property": "Mössbauer parameters", "of": {"nucleus": "99Ru"}, "method": {"name": "r²SCAN", "program": "dft", "known_error": "In our tests its isomer shifts missed 11 measured ones by 0.06 mm/s on average, of a range of 1.9."}, "notes": ["The parameters are for atoms at rest. Velocities are for the γ ray of 89.4 keV. The coupling is eQVzz, for the excited level's tabulated quadrupole moment Q of +231 mb (Stone, IAEA, INDC(NDS)-0833, 2021). A site's number counts its element's sites in the structure's order.", "The isomer shift is against Ru metal, from the density at the nucleus by a straight line that is fitted to the measured shifts of 11 sites. Four of those are complex ions, which we calculated in salts of our own choice. We haven't compared this nucleus's calculated couplings with measured ones."], "values": {"sites": {"Ru1": {"isomer_shift_mm_per_s": -0.65, "quadrupole_coupling_mm_per_s": -0.1, "Vzz_1e21_V_per_m2": -1.29, "asymmetry": 0, "Vzz_axis": "along c"}, "Ru2": {"isomer_shift_mm_per_s": -0.62, "quadrupole_coupling_mm_per_s": 0.04, "Vzz_1e21_V_per_m2": 0.56, "asymmetry": 0, "Vzz_axis": "along c"}}, "mean_isomer_shift_mm_per_s": -0.63}, "structure": {"cell": {"a": 3.003, "c": 9.012}, "sites": [["Ru", "1a", 0, 0, 0], ["Ru", "2g", 0, 0, 0.3287], ["Ga", "1d", 0.5, 0.5, 0.5], ["Ge", "2h", 0.5, 0.5, 0.1704]], "relaxed_in": "r²SCAN", "starting_structure": "a calculated one from the Alexandria database"}, "ground_state": {"method": "r²SCAN", "program": "dft", "energy_above_hull_meV_per_atom": 8, "magnetic_order": "none"}, "notes_on_the_results": {"notes": ["By Löwdin's projections, Ru1's d orbitals hold 7.54 electrons, and dxy + dx²−y² − (dxz + dyz)/2 − dz² is +0.01, with z along the axis of Vzz; Ru2's d orbitals hold 7.57 electrons, and dxy + dx²−y² − (dxz + dyz)/2 − dz² is −0.01, with z along the axis of Vzz. These counts move charge from anions to cations, so they compare only between sites with like neighbours, and to about 0.03 electron. A positive imbalance makes Vzz more positive, but uneven p orbitals, which aren't counted, often outweigh it."]}, "run_times": {"this_property": ["r²SCAN single point with electric field gradients (6 atoms, 4,704 k-points): 13 s on 16 vCPUs (AMD EPYC).", "r²SCAN single point with electric field gradients (6 atoms, 2,250 k-points): 26 s on 4 vCPUs (AMD EPYC).", "r²SCAN single point (6 atoms, 1,024 k-points): 14 s on 4 vCPUs (AMD EPYC).", "Together these used 6.1 vCPU-minutes."]}}